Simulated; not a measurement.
{"formula": "CaCu2V2O8", "space_group": "P2_1/c", "property": "band gap", "method": {"name": "HSE06, without phonons or spin–orbit coupling", "program": "dft", "known_error": "In our tests on nine magnetic oxides of copper, HSE06's gap was always wider than the measured one, by 1.4 eV on average."}, "notes": ["Excitations within a partly filled d shell can absorb light far below this gap.", "Coordinates of k are in the reciprocal axes of the conventional cell.", "The remaining notes are on the crystal's structure and ground state.", "r²SCAN can choose the wrong magnetic order, or give one to a crystal that really has none."], "values": {"band_gap_eV": 3.46, "gap_type": "indirect", "valence_top_at": "Γ", "conduction_bottom_at": "zone-boundary point k = (0.5, 0.5, 0)", "least_direct_gap_eV": 3.49, "least_direct_gap_at": "zone-boundary point k = (0.5, 0.5, 0)", "sizes_of_the_largest_moments_within_atomic_spheres_μB": {"Cu": 0.75}}, "structure": {"cell": {"a": 6.507, "b": 8.648, "c": 12.073, "beta": 96.81}, "sites": [["Ca", "4e", 0.1615, 0.1729, 0.4828], ["Cu", "4e", 0.2462, 0.6812, 0.8468], ["Cu", "4e", 0.4046, 0.0539, 0.8631], ["V", "4e", 0.0805, 0.0362, 0.1693], ["V", "4e", 0.3899, 0.5948, 0.1396], ["O", "4e", 0.0114, 0.224, 0.1329], ["O", "4e", 0.1152, 0.0908, 0.8816], ["O", "4e", 0.1256, 0.0206, 0.3117], ["O", "4e", 0.1776, 0.5924, 0.0465], ["O", "4e", 0.3037, 0.5055, 0.6163], ["O", "4e", 0.3382, 0.6302, 0.2778], ["O", "4e", 0.4536, 0.2358, 0.4028], ["O", "4e", 0.5167, 0.5892, 0.8716]], "relaxed_in": "r²SCAN", "starting_structure": "a calculated one from the Materials Project"}, "ground_state": {"method": "r²SCAN", "program": "dft", "energy_above_hull_meV_per_atom": 17, "band_gap_eV": 1.3, "magnetic_order": "antiferromagnetic"}, "run_times": {"this_property": ["HSE06 single point with band energies (52 atoms, 12 k-points, bands at 7 k-points, spin-polarised): 4.5 min on 32 vCPUs (Intel Xeon)."]}}